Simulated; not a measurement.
{"formula": "BaMg2IrGe", "space_group": "P4/mmm", "property": "relaxed structure and formation energy", "method": {"name": "r²SCAN", "program": "dft", "known_error": "On alloys and other crystals with few anions or none in our tests, it missed measured formation enthalpies by 0.05 eV per atom and volumes by 1.5% on average. Its competing phases and elements may have used any of our builds. Put on one zero, their energies agreed within 0.13 meV per atom in nine of ten, but about one magnetic run in fifty ended in another state."}, "notes": ["A learned potential took the relaxation's first steps, and DFT finished it. No distortion of lower symmetry was looked for, except any that an order of spins or orbitals brings, so the crystal may be unstable against one.", "The values with spin–orbit coupling rest on a further run, with no atom moved and the spins started along c. All the others leave it out.", "The hull is built from a list of measured and predicted phases of these elements, in the same method. Most of those were relaxed by a learned potential and then loosely by DFT, which in a few left the potential's cell as it was.", "In our tests the cohesive energies of 22 transition metals missed by 0.4 eV per atom on average, and a compound carries its elements' errors in proportion.", "The states at the Fermi level are averaged over about 0.1 eV.", "The formation energy is relative to bcc Ba, hcp Mg, fcc Ir and diamond Ge.", "Our list of phases has no other structure of this formula, so none was compared."], "caution": "Some of these results are doubtful; see the notes after them.", "values": {"formation_energy_eV_per_atom": -0.432, "energy_above_hull_meV_per_atom": 115, "cohesive_energy_eV_per_atom": 3.72, "band_gap_eV": 0.0, "states_at_fermi_level_per_eV_per_atom": 0.42, "unenhanced_sommerfeld_coefficient_mJ_per_K2_per_mol_of_atoms": 1.0, "density_g_per_cm3": 6.07, "volume_Å3_per_atom": 24.68, "magnetic_order": "ferromagnetic", "kind_of_order_is_decided_in_this_method": true, "net_moment_μB_per_formula_unit": 0.48, "formation_energy_with_spin_orbit_eV_per_atom": -0.424, "band_gap_with_spin_orbit_eV": 0.0, "states_at_fermi_level_with_spin_orbit_per_eV_per_atom": 0.43, "dimensions_of_bonding": 3, "is_polar": false, "nearest_neighbours_Å": {"Ir–Ge": 2.38, "Mg–Ir": 2.54, "Ba–Mg": 3.49}, "neighbours": {"Ba": "8 Mg at 3.49 Å and 4 Ge at 3.60 Å [cuboctahedron]", "Mg": "2 Ir at 2.54 Å (180° apart), 4 Ba at 3.49 Å and 4 Ge at 3.49 Å", "Ir": "2 Ge at 2.38 Å and 4 Mg at 2.54 Å", "Ge": "2 Ir at 2.38 Å (180° apart), 8 Mg at 3.49 Å and 4 Ba at 3.60 Å"}, "shortest_distances_of_other_pairs_Å": {"Mg–Mg": 3.6}, "lowest_mixture_of_other_formulas": [{"formula": "BaMgGe", "space_group": "P4/nmm", "share_of_atoms": 0.6, "formation_energy_eV_per_atom": -0.643, "structure_is_from": "the Materials Project"}, {"formula": "MgIr", "space_group": "Cmce", "share_of_atoms": 0.4, "formation_energy_eV_per_atom": -0.401, "structure_is_from": "the Materials Project"}], "energy_above_that_mixture_meV_per_atom": 115}, "structure": {"cell": {"a": 5.089, "c": 4.764}, "sites": [["Ba", "1a", 0, 0, 0], ["Mg", "2e", 0, 0.5, 0.5], ["Ir", "1d", 0.5, 0.5, 0.5], ["Ge", "1c", 0.5, 0.5, 0]], "relaxed_in": "r²SCAN", "before_relaxation": {"source": "a calculated one from the Alexandria database", "space_group": "P4/mmm", "cell": {"a": 5.127, "c": 4.802}, "sites": [["Ba", "1a", 0, 0, 0], ["Mg", "2e", 0, 0.5, 0.5], ["Ir", "1d", 0.5, 0.5, 0.5], ["Ge", "1c", 0.5, 0.5, 0]]}}, "notes_on_the_results": {"notes": ["DFT often gives a metal weak moments that the real one lacks, so this one's may not be real."]}, "run_times": {"relaxation_and_ground_state": ["The learned potential PET-MAD, first guess at the structure, which DFT may not use (5 atoms): 14 s on 4 vCPUs (AMD EPYC).", "r²SCAN single point, 11 runs: from 7 s (5 atoms, 250 k-points, light settings) to 34 s (5 atoms, 686 k-points, spin-polarised) on 4 vCPUs (Intel Xeon), summing to 3.2 min.", "r²SCAN relaxation, 2 runs (5 atoms, 4 steps): 21 s (686 k-points) and 23 s (288 k-points, spin-polarised) on 4 vCPUs (Intel Xeon).", "r²SCAN single point with band energies (5 atoms, 686 k-points, bands at 183 k-points, spin-polarised): 10 s on 16 vCPUs (AMD EPYC).", "r²SCAN single point with density of states (5 atoms, 192 k-points, 1,536-point k-mesh for the density of states, spin-polarised): 22 s on 4 vCPUs (Intel Xeon).", "r²SCAN+SOC single point with density of states (5 atoms, 192 k-points, 1,536-point k-mesh for the density of states): 51 s on 16 vCPUs (Intel Xeon).", "Together these used 35 vCPU-minutes."]}}